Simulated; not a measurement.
{"molecule": "ReF", "what": "The cross section and rate for the ionisation of rhenium monofluoride by electrons, with its polarisability, in the gas", "formula": "FRe", "about": "Each species is calculated as one molecule in vacuum, in its lowest form found. Molecules are chosen to fill series, and some have never been made.", "series": ["The ions of MF, in the gas", "The ions of ReX, in the gas", "The ions of ReOₙF, in the gas", "The ions of ReFₙ, in the gas"], "method": {"structure": "The lowest form found of the neutral, a quintet, from starts that the learned potential OrbMol-v2 proposed. It was relaxed in ωB97X-D3(BJ), in PySCF.", "cross_section": "The binary-encounter-Bethe (BEB) model of Kim and Rudd (Phys. Rev. A 50, 3954), a formula with no fitted constant, on the binding and kinetic energies of Hartree–Fock orbitals from PySCF 2.15.1. Those are in def2-TZVP. The level with the largest share (84%) of the orbital that ωB97X-D3(BJ)'s ion lacks is moved to ωB97M-V's vertical ionisation energy, as is any that lies above that, and the others keep Hartree–Fock's energies, which are often too deep. The rates depend strongly on those levels, so they're rougher than the peak. It's the total over all the ions that a collision gives, but leaves out excitation followed by autoionisation. Orbitals of like energies are listed together. Atoms beyond Ne have that basis uncontracted, and SBKJC core potentials, after Huo and Kim (Chem. Phys. Lett. 319, 576). Ionisation from those cores is left out.", "on_G₀W₀'s_levels": "The same sum, on ωB97X-D3(BJ)'s orbitals in that basis, with their binding energies from PySCF's G₀W₀ (density-fitted, by analytic continuation), and with no level moved. Each estimates a band of the photoelectron spectrum, without spin–orbit coupling, though beyond about 20 eV a real band often breaks up into satellites. Levels that DFT puts deeper than 40 eV only keep DFT's energies, and are marked so. A level's make-up is Löwdin's, in the free atoms' orbitals. Each spin has levels of its own, which only roughly stand for the ion's multiplets.", "dipole_and_polarisability": "ωB97M-V without its VV10 term, in PySCF, with all electrons in x2c-TZVPPall and diffuse functions. The polarisability is the electronic part alone, from the dipole in small static fields."}, "checks_against_measurements": ["On 1 measured peak cross section of a transition metal's compound, BEB on Hartree–Fock's levels is off by 0.30 Å² (2.0%), but that is too few to judge. BEB on G₀W₀'s levels is off by 9.7%.", "The rates, and the cross sections away from the peak, aren't checked.", "On 23 measured first photoelectron bands of transition metals' compounds (mostly closed shells), G₀W₀ is off by a mean of 0.25 eV (2.6%) and at most 0.7 eV, which passes the limit of 5% that was set beforehand. Their deeper levels aren't checked.", "On 16 measured polarisabilities (of hydrides, halides, three metallocenes and OsO4), ωB97M-V is off by a mean of 0.31 Å³ (3.6%), which passes the limit of 6% that was set beforehand, as do its trends. It had no case like this one, so this counts as unchecked."], "doubts": ["Some of these results are doubtful; see the notes after them."], "vertical_ionisation_energy_eV": {"ωB97M-V": 8.45, "PBE0-D3(BJ)": 8.09, "r²SCAN-D4": 7.99, "B2GP-PLYP-D3(BJ)": 8.3, "CCSD(T)": 8.25}, "Hartree–Fock_orbitals_[binding_eV,kinetic_eV,electrons]": [[6.8, 10.1, 1, "moved to the ionisation energy"], [10.6, 31.4, 1], [12.2, 63.7, 2], [13.1, 51.7, 2], [16.7, 79.2, 2], [17.9, 77.7, 4], [41.5, 106.3, 2], [54.6, 54.8, 2], [55.8, 53.9, 1], [62.7, 52.7, 3], [98.8, 40.3, 1], [104.2, 38.9, 1], [714.4, 1013.4, 2]], "BEB_cross_section_Å²": {"10 eV": 0.274, "12 eV": 0.685, "15 eV": 1.49, "20 eV": 2.73, "30 eV": 4.44, "50 eV": 5.68, "70 eV": 5.96, "100 eV": 5.88, "200 eV": 4.87, "500 eV": 3.0, "1000 eV": 1.86}, "its_peak": {"eV": 78, "Å²": 5.98}, "BEB_rate_coefficient_for_Maxwellian_electrons_m³_per_s": {"kT = 2 eV": {"value": 3.5e-16, "with_the_methods'_highest_and_lowest_ionisation_energies": [3.5e-16, 4.6e-16]}, "kT = 3 eV": {"value": 2.1e-15, "with_the_methods'_highest_and_lowest_ionisation_energies": [2.1e-15, 2.6e-15]}, "kT = 5 eV": {"value": 1.1e-14, "with_the_methods'_highest_and_lowest_ionisation_energies": [1.1e-14, 1.2e-14]}, "kT = 10 eV": {"value": 4.8e-14, "with_the_methods'_highest_and_lowest_ionisation_energies": [4.8e-14, 5.1e-14]}}, "on_G₀W₀'s_levels": {"G₀W₀_levels_[binding_eV,kinetic_eV,electrons,make-up]": [[7.5, 17.2, 1, "81% Re 6s"], [9.6, 26.2, 1, "66% Re 6s, 31% Re 5d"], [10.0, 61.2, 2, "80% Re 5d"], [10.5, 50.2, 2, "99% Re 5d"], [14.7, 79.3, 2, "92% F 2p"], [15.5, 76.3, 2, "82% F 2p"], [16.0, 81.9, 2, "83% F 2p"], [35.9, 107.9, 2, "92% F 2s"], [51.1, 54.4, 2, "100% Re 5p", "DFT's"], [52.2, 53.7, 1, "98% Re 5p", "DFT's"], [54.7, 53.4, 3, "99% Re 5p", "DFT's"], [90.1, 40.6, 1, "100% Re 5s", "DFT's"], [92.4, 40.1, 1, "100% Re 5s", "DFT's"], [673.5, 1012.9, 2, "100% F 1s", "DFT's"]], "BEB_cross_section_Å²": {"8 eV": 0.0965, "10 eV": 0.509, "12 eV": 1.3, "15 eV": 2.41, "20 eV": 4.07, "30 eV": 6.03, "50 eV": 7.35, "70 eV": 7.6, "100 eV": 7.38, "200 eV": 5.98, "500 eV": 3.62, "1000 eV": 2.22}, "its_peak": {"eV": 71, "Å²": 7.6}, "BEB_rate_coefficient_for_Maxwellian_electrons_m³_per_s": {"kT = 2 eV": 6.7e-16, "kT = 3 eV": 3.7e-15, "kT = 5 eV": 1.7e-14, "kT = 10 eV": 6.8e-14}, "agreement": "Its first level, at 7.49 eV, is 8% below ωB97M-V's vertical ionisation energy without its spin–orbit shift. Its peak is 27% above that on Hartree–Fock's levels, and its rate at kT = 3 eV is 73% above theirs."}, "in_ωB97M-V": {"dipole_moment_D": 2.37, "mean_polarisability_Å³": 8.5}, "atoms_in_ωB97X-D3(BJ)_Å": "Re 0.000 0.000 0.000; F -1.204 -1.376 -0.246", "notes_on_the_results": {"doubts": ["The spin–orbit shift, which is only rough for a transition metal's ions, is 0.29 eV for the vertical ionisation energy.", "The methods disagree on the spin of ReF: the septet is lower in r²SCAN-D4, by up to 0.07 eV. The relaxed ReF is taken as the quintet in every method."]}, "run_times": ["ωB97X-D3(BJ) relaxations of a neutral species, with its vibrations, and its single points in four functionals and with spin–orbit coupling, and its ions at that structure, its Hartree–Fock orbitals and its dipole in small fields, in PySCF (2 atoms): 465 s on 4 vCPUs (AMD EPYC).", "ωB97X-D3(BJ) single points of a neutral and its cation, with the neutral's Hartree–Fock orbitals and G0W0 levels, in PySCF (2 atoms): 18 s on 4 vCPUs (AMD EPYC)."]}